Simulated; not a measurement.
{"formula": "Na3FeSiO4(CO3)", "space_group": "P2_1/m", "property": "effective masses", "method": {"name": "r²SCAN+U without spin–orbit coupling or phonons, as the bare bands' conductivity masses, averaged over each edge's carriers at 300 K", "program": "The DFT code and BoltzTraP2 26.3.1"}, "notes": ["A carrier's mass is the harmonic mean over directions.", "The distance to the next band is the least at one k-point, among the states within 0.1 eV of the edge.", "The moments are held in their order, which a real crystal may have lost at 300 K. Another order, even of nearly the same energy, can halve or double a heavy mass.", "Values are capped at 50 mₑ. A heavier mass is only rough, and the interpolation's noise can make it far too light.", "These masses can depend strongly on the U, and with the same U two codes differed by a quarter in one of our tests. Real carriers in such a crystal may hop as small polarons, which are left out.", "The remaining notes are on the crystal's structure and ground state.", "In our tests on oxides, the gap in r²SCAN with a U missed measured ones by 0.5 eV on average, and was about as often too wide as too narrow.", "r²SCAN+U can choose the wrong magnetic order, or give one to a crystal that really has none."], "caution": "Some of these results are doubtful; see the notes after them.", "values": {"electron_mass_mₑ": 23, "electron_masses_by_direction_mₑ": {"along a": 7.5, "along c": "over 50", "along b": "over 50"}, "electron_density_of_states_mass_mₑ": 16, "effective_density_of_conduction_states_at_300_K_per_cm3": 1.6e+21, "distance_to_the_next_conduction_band_of_its_spin_eV": 0.01, "hole_mass_mₑ": 5.2, "hole_masses_by_direction_mₑ": {"along b": 2.0, "along a": 18, "along c": 43}, "hole_density_of_states_mass_mₑ": 9.4, "effective_density_of_valence_states_at_300_K_per_cm3": 7.3e+20, "distance_to_the_next_valence_band_of_its_spin_eV": 0.0}, "structure": {"cell": {"a": 5.149, "b": 6.526, "c": 8.92, "beta": 90.38}, "sites": [["Na", "2e", 0.2343, 0.25, 0.0871], ["Na", "4f", 0.2566, 0.5067, 0.7359], ["Fe", "2e", 0.7896, 0.25, 0.6438], ["Si", "2e", 0.2946, 0.25, 0.4187], ["C", "2e", 0.7306, 0.25, 0.9388], ["O", "2e", 0.1443, 0.25, 0.5779], ["O", "2e", 0.5298, 0.25, 0.8515], ["O", "2e", 0.6082, 0.25, 0.4546], ["O", "2e", 0.7055, 0.25, 0.0814], ["O", "2e", 0.9575, 0.25, 0.8785], ["O", "4f", 0.2259, 0.0507, 0.3155]], "relaxed_in": "r²SCAN+U (U = 2.5 eV on Fe)", "starting_structure": "a calculated one from the Materials Project"}, "ground_state": {"method": "r²SCAN+U", "program": "dft", "energy_above_hull_meV_per_atom": 0, "magnetic_order": "antiferromagnetic"}, "notes_on_the_results": {"notes": ["Electrons: 7.53 mₑ along a, 4700 along c and over 8600 along b, with a harmonic mean of 22.5. Their density-of-states mass, with all bands and valleys, is 16.2 mₑ. At the edge's own wavevector, the next band of its spin lies 0.02 eV higher. Among the states within 0.1 eV of the edge, that vertical distance falls to about 0.01 eV.", "The magnetic cell is twice as large as the crystal's primitive cell. That folds the bands, so the next band can be the same one, brought from another wavevector."], "on_the_method": {"known_error": "We have no test on magnets or on bands as narrow as its electrons' and holes', whose masses depend strongly on the functional and the U, and whose real carriers often hop as small polarons."}}, "run_times": {"this_property": ["r²SCAN+U single point with band energies, 8 runs (52 atoms, 60 k-points, spin-polarised): from 30 s (bands at 2 k-points) to 8.6 min (bands at 160 k-points) on 16 vCPUs, summing to 30 min.", "BoltzTraP2, band interpolation and Boltzmann transport (52 atoms, 30 bands, 567 irreducible k-points): 10 s on 4 vCPUs (AMD EPYC).", "Together these used 8.0 vCPU-hours."]}}